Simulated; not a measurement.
{"formula": "Sc4FeBi", "space_group": "C2/c", "property": "magnetic moments under pressure", "method": {"name": "r²SCAN, from cells of slightly less and more volume with the shape and atoms relaxed, at 0 K", "program": "dft", "known_error": "In our tests of r²SCAN on three strongly magnetic metals, the net moment's fall with pressure was within 12% of the measured one in two of them, but three times too small in YFe₂, and in 29 crystals whose d ln m/d ln V was 1 or more, another meta-GGA found no magnetic order in half, and typically differed by a factor of two in the rest."}, "notes": ["The values leave out spin–orbit coupling.", "The remaining notes are on the crystal's structure and ground state.", "r²SCAN puts the magnetic metals Cr, Fe and Co too low in energy beside many of their compounds, so one that has been made can seem unstable, most of all where that element is among its competing phases.", "r²SCAN can give a metal moments that are too large, or that the real one lacks, and can choose the wrong order."], "structure": {"cell": {"a": 8.355, "b": 12.643, "c": 5.585, "beta": 112.22}, "sites": [["Sc", "8f", 0.106, 0.1666, 0.0643], ["Sc", "8f", 0.2258, 0.4268, 0.3555], ["Fe", "4e", 0, 0.9996, 0.25], ["Bi", "4e", 0, 0.6276, 0.25]], "relaxed_in": "r²SCAN", "starting_structure": "a calculated one from the Alexandria database"}, "values": {"log_moment_slope_with_log_volume": 0.22, "hydrostatic_bulk_modulus_GPa": 58.1}, "ground_state": {"method": "r²SCAN", "program": "dft", "energy_above_hull_meV_per_atom": 62, "magnetic_order": "ferrimagnetic"}, "notes_on_the_results": {"notes": ["With 2% less and more volume (steps of 0.02 in ln V), and the shape and atoms relaxed, in the same magnetic order, the pressure changes by +1.22 and −1.10 GPa, which is a bulk modulus of 58.1 GPa. Each 1% of volume changes a by 0.37%, b by 0.36% and c by 0.32%, and the angles too.", "The integral of the spin density's size, which is 0.80 μB per atom, changes by −0.53% when squeezed and by +0.33% when stretched, so d ln m/d ln V is 0.22. The net moment changes by +0.010 and −0.011 μB per formula unit."]}, "run_times": {"this_property": ["r²SCAN relaxation in a fixed cell, 7 runs (12 atoms, 320 k-points, spin-polarised): from 74 s (3 steps) to 2.0 min (4 steps) on 16 vCPUs (AMD EPYC), summing to 12 min."]}}